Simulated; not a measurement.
{"fragment": "SiH3SiH2SiH2", "formula": "Si3H7", "covered_by": "F*, 24 in the cell, or 15.7 a nm²", "face": "TaSi₂(10-12)", "about": "Part of a network of reactions for the thermal atomic layer deposition of TaSi2 on itself. The slab was cut from the crystal at rev-vdW-DF2's lattice (a = 4.800, c = 6.586 Å), and is 7.6 Å thick, with its lowest 52% of atoms held and Si outermost. In rev-vdW-DF2 it had the lowest surface energy of 24 endings of 6 low-index faces that aren't polar, each in its smallest cell, at chemical potentials midway between those of the film's equilibria with its two neighbouring solids. In rev-vdW-DF2's tests of this slab with Cl, CO and an adatom, a finer k-mesh than the energies' moved an energy of adsorption by up to 0.009 eV (0.6%), a wider cell (where the site was the same) by 0.01 eV (0.7%), and more held layers by 0.06 eV (3.8%), where the percentages are of those energies' mean size.", "method": "Plane-wave PAW DFT in our DFT code. rev-vdW-DF2 made the structures and vibrations, from starts that learned potentials proposed, and r²SCAN+rVV10, optB88-vdW and RPBE are single points on those structures. optB88-vdW is close kin to rev-vdW-DF2, so their agreement shows little. RPBE has no dispersion, so it binds large fragments too weakly, to the slab and to each other. A star marks what is adsorbed. Energies are electronic, with no zero-point energy unless they say so. PET-MAD ran with D3 dispersion. The slab is Ta27Si60, with its lowest 45 atoms held, in a cell of 1.53 nm² by 27.5 Å, with a dipole correction. Its k-mesh is 2×2 shifted for structures and 3×3 shifted for energies, which are extrapolated from a Gaussian smearing of 0.2 eV. Each energy had a search for lower electronic states. rev-vdW-DF2's also tested for a magnet, and the other methods have spin only where it found one. In a bond or a structure the slab's atoms are marked (s) and the layer's (l), and z is from the slab's highest atom under the layer alone. Atoms count as bonded within 1.22 times the sum of their covalent radii plus 0.1 Å, and hollows of different stacking aren't told apart. Wavenumbers are with the slab held still, so by the reduced mass the stretch of a bond to one of its atoms is too low, by up to about half where that atom is much the lighter. The layer is held still too, so the stretch of a heavy atom's bond to one of its light atoms can be several times too low. The layer's copies are spectators, and whatever the equation names is added to them. Every structure has that same count, which stay whole on the slab but are arranged anew, and its energy is taken against the layer alone, as its own search arranged it, which needn't be the lowest way. What is added can squeeze the spectators into the rest of a small cell, which can cost more than on a wide face at this coverage. Only a metal atom that is added, bare or in a complex, may bond to spectators, and not if one of its ligands is their like. Any other bond to one counts as another species, and so as another step. Whether such a layer would form, or last at a process's temperature, isn't tested here.", "the_layer_alone_in_rev-vdW-DF2": {"copies_by_their_bonds": {"F to 1 Si": 12, "F to 1 Si and 1 Ta": 11, "F to 2 Si": 1}, "it_rebuilds_the_face": "It moves atoms of the slab by up to about 1.8 Å."}, "known_errors": ["Against 9 binding energies of H, O and small molecules on Ru, Rh and Ir, derived from measurements, the mean absolute error was 0.33 eV (29% of the mean size) in rev-vdW-DF2, 0.49 (43%) in r²SCAN+rVV10, 0.33 (29%) in optB88-vdW and 0.29 (25%) in RPBE. In rev-vdW-DF2, all of them were too strong. RPBE's error is mostly that of NH₃ and two alkanes, which it binds too weakly or not at all. In rev-vdW-DF2, 7 differences between them of over 0.2 eV (0.61 on average) were 25% off, and 100% had the right sign. So rev-vdW-DF2 missed our pass mark (0.2 eV and 25%, with differences under 50% off and 85% right in sign). Trends between faces are barely tested. No measured case had a halogen, a precursor or a large ligand, or was on Mo or a compound.", "That check is of clean faces. Among spectators only two values were checked, water's binding among O on Ru and CO's barrier to burning among O on Rh (with 0.44 of a layer, against the measured 0.5), and the mean absolute error was 0.18 eV (20% of the mean size) in rev-vdW-DF2, 0.33 (37%) in r²SCAN+rVV10, 0.18 (21%) in optB88-vdW and 0.27 (30%) in RPBE. These are too few for a pass.", "A lower arrangement may exist. A fragment that is no step's reactant has seldom had such a start.", "Of 161 random states and tops on covered faces, a search twice as long from another seed found one lower by over 0.1 eV for 29 (18%), by 1.12 eV at most, and only a higher one for 25. It found one for 1 of the 2 that had none.", "In 14 random cases with no spin in the narrower cells, VASP's r²SCAN+rVV10 gave the saddles' heights over their two ends within 0.008 eV of this program's on average (1.0% of their mean size), and 0.04 eV at worst."], "search": "The learned potential PET-MAD relaxed 118 starts, and then 160 changes to the lowest. Some were set aside, as one of the slab's atoms left its site (32 starts); it broke up (24 starts); it bonded to a spectator (16 starts); a spectator rose out of contact with the slab (10 starts). Another learned potential relaxed the lowest again. DFT relaxed 4 of the proposed structures.", "reaction": "3 SiH4(g) → SiH3SiH2SiH2* + 2.5 H2(g)", "its_energy_eV": {"covered": {"r²SCAN+rVV10": -0.44, "optB88-vdW": -0.49, "RPBE": 0.57, "signs": "differ, but only by RPBE's"}, "clean": {"rev-vdW-DF2": -1.63, "r²SCAN+rVV10": -1.74, "optB88-vdW": -1.34, "RPBE": -0.37}}, "rise_from_the_clean_face_eV": {"r²SCAN+rVV10": 1.3, "optB88-vdW": 0.85, "RPBE": 0.94, "signs": "agree"}, "in_rev-vdW-DF2": {"bonded": "Si to 1 Si", "bonded_on_the_clean_face": "Si to 1 Si and 1 Ta; H to 1 Ta (×3); Si to 1 Si and 2 Ta", "bonds_to_the_slab_Å": {"Si1–Si(s)": [2.42]}, "own_bonds_Å": {"Si1–H2": 1.49, "Si1–H3": 1.49, "Si1–Si4": 2.35, "Si4–H5": 1.49, "Si4–H6": 1.49, "Si4–Si7": 2.35, "Si7–H8": 1.49, "Si7–H9": 1.49, "Si7–H10": 1.49}, "bader_charge_e": 0.3, "bader_charges_e": {"Si1": 1.28, "Si4": 1.38, "Si7": 2.01}, "work_function_eV": {"the_layer_alone": 6.24, "with_it": 5.8}, "wavenumbers_cm-1": "27 39 64 84 86 90 167 250 338 391 404 427 477 498 610 620 677 712 838 887 899 913 917 2153 2158 2167 2170 2170 2179 2187", "to_the_nearest_spectators_Å": ["H2–F(l) 2.42", "H2–F(l) 2.65", "H3–F(l) 2.74"], "structure_Å": "Si1 0.00 0.00 0.54; H2 -0.94 1.15 0.45; H3 -0.83 -1.18 0.93; Si4 1.63 0.58 2.13; H5 2.41 1.73 1.59; H6 2.53 -0.57 2.43; Si7 0.35 1.27 3.98; H8 -0.53 0.15 4.43; H9 1.25 1.67 5.11; H10 -0.48 2.43 3.57; Si(s) 0.83 -0.20 -1.72; F(l) -0.89 3.57 0.36; F(l) -3.16 2.59 0.57; F(l) -3.13 -2.59 0.47"}, "doubts": ["Some of these results are doubtful; see the notes after them."], "notes_on_the_results": {"doubts": ["SiH3SiH2SiH2*, with the layer, moves an atom of the slab by about 1.84 Å, so it doesn't simply lie on the face as that was cut.", "In rev-vdW-DF2 1 of 4 starts of SiH3SiH2SiH2* on the clean face didn't stay as they were. The lowest of those became SiH3SiHSiH* + 2 H*, 0.05 eV above the given state, which may be short-lived."]}, "run_times": ["a search for a fragment's layers with the learned potential PET-MAD (123 atoms): 4,101 s on 16 vCPUs (AMD EPYC).", "anneals by molecular dynamics, and relaxations with a learned potential, and not DFT (111 atoms): 147 s on one shared H100.", "relaxations with a learned potential, and not DFT, 2 runs (111 to 121 atoms): 2 s each on one shared H100.", "rev-vdW-DF2 relaxation of a slab in our DFT code, 9 runs (111 to 121 atoms): 88 to 1,150 s each on 16 vCPUs (AMD EPYC, Intel Xeon).", "rev-vdW-DF2 single point on a slab in our DFT code, with a search for lower electronic states, 6 runs (111 to 121 atoms): 40 to 1,181 s each on 16 vCPUs (AMD EPYC, Intel Xeon).", "a search for a fragment's poses with the learned potential PET-MAD (97 atoms): 766 s on 16 vCPUs (AMD EPYC).", "a search for a fragment's poses among spectators with the learned potential PET-MAD (121 atoms): 1,959 s on 16 vCPUs (AMD EPYC).", "r²SCAN+rVV10 single point on a slab in our DFT code, with a search for lower electronic states, 3 runs (111 to 121 atoms): 222 to 655 s each on 16 vCPUs (AMD EPYC, Intel Xeon).", "optB88-vdW single point on a slab in our DFT code, with a search for lower electronic states, 3 runs (111 to 121 atoms): 72 to 127 s each on 16 vCPUs (AMD EPYC).", "RPBE single point on a slab in our DFT code, with a search for lower electronic states, 3 runs (111 to 121 atoms): 60 to 217 s each on 16 vCPUs (AMD EPYC, Intel Xeon).", "rev-vdW-DF2 force constants of an adsorbate by finite differences in our DFT code, 2 runs (121 atoms): 687 to 1,053 s each on 16 vCPUs (AMD EPYC, Intel Xeon)."]}